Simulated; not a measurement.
{"formula": "Cs2NaSe2", "space_group": "C2/m", "property": "relaxed structure and formation energy", "method": {"name": "r²SCAN+rVV10", "program": "dft"}, "notes": ["The hull is built from a list of measured and predicted phases of these elements, in the same method. Most of those were relaxed by a learned potential and then loosely by DFT, which in a few left the potential's cell as it was.", "A label such as Cs1 counts that element's sites, in the structure's order.", "The formation energy is relative to bcc Cs, bcc Na and trigonal Se.", "Our list of phases has no other structure of this formula, so none was compared.", "The gap in r²SCAN+rVV10 is typically 20 to 30% too narrow, by our tests."], "values": {"formation_energy_eV_per_atom": -1.206, "energy_above_hull_meV_per_atom": 69, "cohesive_energy_eV_per_atom": 2.82, "band_gap_eV": 1.51, "gap_is_direct": true, "least_direct_gap_eV": 1.51, "density_g_per_cm3": 4.06, "volume_Å3_per_atom": 36.57, "magnetic_order": "none", "dimensions_of_bonding": 3, "is_polar": false, "nearest_neighbours_Å": {"Se–Se": 2.41, "Na–Se": 2.83, "Cs–Se": 3.4}, "neighbours": {"Cs1": "6 Se (2 at 3.70, 2 at 3.76 and 2 at 3.88 Å), 1 Cs at 3.76 Å and 3 Na (2 at 3.77 and 1 at 3.78 Å) [1 more Se at 4.19 Å]", "Cs2": "6 Se (5 at 3.40 to 3.61 and 1 at 4.20 Å), 2 Cs at 4.09 Å and 2 Na at 4.18 Å", "Na": "4 Se (2 at 2.83, 1 at 2.86 and 1 at 3.57 Å) and 2 Na at 3.48 Å [NaSe₄ tetrahedron, uneven bonds, angles 105 to 123°]", "Se1": "3 Na (2 at 2.83 and 1 at 2.86 Å) and 5 Cs (1 at 3.40, 2 at 3.70 and 2 at 3.88 Å)", "Se2": "1 Se at 2.41 Å, 7 Cs at 3.57 to 4.20 Å and 1 Na at 3.57 Å"}, "lowest_mixture_of_other_formulas": [{"formula": "CsNaSe", "space_group": "P4/nmm", "share_of_atoms": 0.6, "formation_energy_eV_per_atom": -1.339, "structure_is_from": "the Materials Project"}, {"formula": "Cs2Se2", "space_group": "Pbam", "share_of_atoms": 0.4, "formation_energy_eV_per_atom": -1.179, "structure_is_by_analogy": true}], "energy_above_that_mixture_meV_per_atom": 69}, "structure": {"cell": {"a": 13.638, "b": 4.964, "c": 11.815, "beta": 113.86}, "sites": [["Cs", "4i", -0.0035, 0, 0.1575], ["Cs", "4i", 0.184, 0, 0.5878], ["Na", "4i", 0.2753, 0, 0.1115], ["Se", "4i", 0.3273, 0, 0.8997], ["Se", "4i", 0.4962, 0, 0.6003]], "relaxed_in": "r²SCAN+rVV10", "before_relaxation": {"source": "a calculated one from the Alexandria database", "space_group": "C2/m", "cell": {"a": 14.406, "b": 5.016, "c": 12.245, "beta": 113.77}, "sites": [["Cs", "4i", 0.0028, 0, 0.1601], ["Cs", "4i", 0.1743, 0, 0.5977], ["Na", "4i", 0.2661, 0, 0.0993], ["Se", "4i", 0.3306, 0, 0.9041], ["Se", "4i", 0.4913, 0, 0.5952]]}}, "notes_on_the_results": {"notes": ["DFT reaches this structure both by itself and after a learned potential has taken the relaxation's first steps. No distortion of lower symmetry was looked for, except any that an order of spins or orbitals brings, so the crystal may be unstable against one.", "Through its 4 Se, Na shares edges with 2 Na, and corners with 2 Na (Na–Se–Na 123°). That count leaves out Cs.", "The relaxed crystal is itself among the listed phases, one from Alexandria.", "No moments survive from a start with parallel spins.", "The band gap is direct, at the zone-boundary point k = (0, 0, 0.5). Here k is in the reciprocal axes of the conventional cell."], "on_the_method": {"known_error": "On compounds with a large volume per atom in our tests, it missed measured formation enthalpies by 0.06 eV per atom and volumes by 1.7% on average. Its competing phases and elements may have used any of our builds. Put on one zero, their energies agreed within 0.13 meV per atom in nine of ten, but about one magnetic run in fifty ended in another state."}}, "run_times": {"relaxation_and_ground_state": ["The learned potential PET-MAD, first guess at the structure, which DFT may not use (10 atoms): 16 s on 4 vCPUs (AMD EPYC).", "r²SCAN+rVV10 single point, 2 runs (10 atoms, spin-polarised): 21 s (25 k-points) and 23 s (30 k-points) on 4 vCPUs (Intel Xeon).", "r²SCAN+rVV10 relaxation, 3 runs (10 atoms): from 7 s (25 k-points, 5 steps) to 15 s (120 k-points, 2 steps) on 16 vCPUs (Intel Xeon), summing to 35 s.", "r²SCAN+rVV10 single point with band energies (10 atoms, 30 k-points, bands at 64 k-points): 17 s on 16 vCPUs (Intel Xeon).", "r²SCAN+rVV10 single point with band energies (10 atoms, 30 k-points, bands at 17 k-points): 19 s on 4 vCPUs (Intel Xeon).", "Together these used 19 vCPU-minutes."]}}